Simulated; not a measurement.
{"pair": "Na–Ba", "atomic_numbers": [11, 56], "series": ["Short-range repulsion between Na and another atom", "Short-range repulsion between Ba and another atom"], "about": "The energy of two neutral atoms as they're pushed together, over that of the separate atoms in the same method. It sets how an ion scatters and slows in plasma etching, sputtering and implantation. Each value is that of the lowest electronic state found with the nuclei at rest. A real collision can be too fast to stay in that state, and can eject electrons, and in a solid the neighbours change the last few eV.", "method": "All-electron calculations in PySCF, spin-unrestricted, with scalar relativity (spin-free X2C), Gaussian nuclei, density fitting and no spin–orbit coupling. The basis is Dyall's uncontracted all-electron triple-zeta one, to which we added even-tempered diffuse functions, and d and f functions in its gaps. It has no counterpoise correction. Of the functionals, r²SCAN is the main one, and only ωB97M-V has a term for dispersion.", "search": "At each distance r²SCAN searched the spins and the numbers of filled σ, π, δ and φ orbitals, in the like double-zeta basis, with real orbitals and the symmetry C2v. It moved one electron at a time, tried the neighbouring distances' configurations and orbitals, and tried opposite spins on the two atoms. The other methods ranked up to twelve of its configurations within 2 eV of its lowest, in that basis. Its own lowest few and each of theirs were then run in the triple-zeta basis, where each method gives its lowest. They all start from r²SCAN's orbitals, so they can miss a state that it puts higher or lacks, as where Hartree–Fock would part the two spins further, or slide into another of the same symmetry. No solution's stability was tested, so one may be a saddle point, and too high. For each free atom, up to eight within 2 eV were run in every method. A d-block atom was also run from every high-spin filling of its s and d orbitals, and of their hybrids. Under about 100 eV, Hartree–Fock then made a like search of its own for the pair, and gives the lower of its two results. MP2 and CCSD(T) weren't run on that search's states.", "correlated_methods": "CCSD(T) is unrestricted MP2 in the triple-zeta basis, plus the difference between CCSD(T) and MP2 in the double-zeta one, without its highest empty orbitals. For the pair it's the lowest over the configurations that are lowest in r²SCAN, ωB97M-V or MP2. A run with an amplitude over 0.6 has broken down, and isn't counted, for the pair or for an atom. CCSD(T) also needs the same Hartree–Fock determinant in both bases. So under 100 eV it isn't given where a jump in the difference between their MP2 correlation energies suggests otherwise, as at about 0.2% of points. MP2 and CCSD(T) correlate the outer 29 of the 67 electrons, and are given only at distances where a gap still lies between those and the rest. In MP2 tests of four heavy pairs that freeze shallow shells, that raised the repulsion by up to 4% at 20 to 110 eV, and by up to 16% at a few eV.", "formulas": "ZBL, Kr–C and Molière aren't calculations of this pair. They're the general screened Coulomb formulas that simulators of sputtering and implantation use, with the last two on Firsov's screening length, as in SDTrimSP's manual (Mutzke et al., report IPP 2019-02).", "numerical_checks": "A sample of 89 pairs was searched again, about twice as widely. Atoms with open d shells are the hardest to search, and there is one such atom in 39 of those pairs, and two in 14. Of the sample's 1845 distances, the second search was over 0.05 eV lower at 5 (at worst by 0.08 eV, for Mg–La at 2.2 Å, or 4% of its energy of 2.11 eV), and the first at 4 (at worst by 0.12 eV, for Br–Zr at 2 Å, or 7.1% of its energy of -1.67 eV). At 24 test geometries of 12 pairs, a much finer grid, exact integrals on the same density, and dropping fewer nearly dependent functions each moved r²SCAN's repulsion by at most 0.004 eV, and at most 0.7%.", "lab_check": "This sort of pair hasn't been checked against measurements, which we have only for pairs of noble gases. Pairs of noble gases missed our check against 26 curves of 14 pairs, which were fitted to the scattering of fast beams between 1954 and 1974, and mostly come from one review (Leonas, Sov. Phys. Usp. 15, 266 (1973)). At the middles of those curves, from 0.4 to 78 eV, r²SCAN's closest approach is off by a mean 5.4% (the mark was 5%, the signed mean is +3.7% and the worst 13%), CCSD(T)'s by 5.4% and the ZBL formula's by 9.7%. In its changes between pairs, of a mean 0.61 Å, r²SCAN is off by 21% (the mark was a third), with the right sign in 219 of the 222 over 0.1 Å.", "doubts": ["Some of these results are doubtful; see the notes after them."], "free_atoms_in_r²SCAN": {"Na": {"spin": 1, "highest_filled_level_eV": -3.11}, "Ba": {"spin": 0, "highest_filled_level_eV": -3.21}}, "energies_eV": [{"distance_Å": 0.2, "r²SCAN": 10678.3, "LDA": 10659.9, "PBE0": 10675.4, "ωB97M-V": 10679.5, "Hartree–Fock": 10693.2, "MP2": 10688.1, "CCSD(T)": 10688.5, "ZBL": 10938.4, "Kr–C": 10582.6, "Molière": 10299.2}, {"distance_Å": 0.25, "r²SCAN": 6582.7, "LDA": 6566.7, "PBE0": 6580.8, "ωB97M-V": 6584.3, "Hartree–Fock": 6597.2, "MP2": 6591.1, "CCSD(T)": 6591.8, "ZBL": 6739.5, "Kr–C": 6557.9, "Molière": 6534.6}, {"distance_Å": 0.3, "r²SCAN": 4377.0, "LDA": 4362.8, "PBE0": 4375.8, "ωB97M-V": 4379.3, "Hartree–Fock": 4392.1, "MP2": 4385.8, "CCSD(T)": 4386.5, "ZBL": 4395.5, "Kr–C": 4301.1, "Molière": 4428.9}, {"distance_Å": 0.35, "r²SCAN": 3035.5, "LDA": 3022.7, "PBE0": 3034.6, "ωB97M-V": 3038.0, "Hartree–Fock": 3051.3, "MP2": 3044.5, "CCSD(T)": 3045.1, "ZBL": 2990.4, "Kr–C": 2937.0, "Molière": 3141.9}, {"distance_Å": 0.4, "r²SCAN": 2143.3, "LDA": 2131.8, "PBE0": 2142.5, "ωB97M-V": 2145.5, "Hartree–Fock": 2158.3, "MP2": 2151.5, "CCSD(T)": 2151.9, "ZBL": 2102.8, "Kr–C": 2067.9, "Molière": 2302.1}, {"distance_Å": 0.45, "r²SCAN": 1549.8, "LDA": 1540.4, "PBE0": 1549.5, "ωB97M-V": 1552.1, "Hartree–Fock": 1563.2, "MP2": 1557.6, "CCSD(T)": 1557.8, "ZBL": 1518.4, "Kr–C": 1492.2, "Molière": 1726.7}, {"distance_Å": 0.5, "r²SCAN": 1150.5, "LDA": 1142.2, "PBE0": 1150.7, "ωB97M-V": 1153.0, "Hartree–Fock": 1162.8, "MP2": 1157.4, "CCSD(T)": 1157.8, "ZBL": 1120.7, "Kr–C": 1098.9, "Molière": 1317.8}, {"distance_Å": 0.6, "r²SCAN": 682.5, "LDA": 675.6, "PBE0": 682.2, "ωB97M-V": 683.6, "Hartree–Fock": 693.3, "MP2": 687.2, "CCSD(T)": 687.5, "ZBL": 642.7, "Kr–C": 626.0, "Molière": 796.2}, {"distance_Å": 0.7, "r²SCAN": 419.2, "LDA": 413.9, "PBE0": 419.2, "ωB97M-V": 420.4, "Hartree–Fock": 428.1, "MP2": 422.7, "CCSD(T)": 423.0, "ZBL": 388.3, "Kr–C": 375.5, "Molière": 497.4}, {"distance_Å": 0.8, "r²SCAN": 258.6, "LDA": 254.6, "PBE0": 258.7, "ωB97M-V": 259.6, "Hartree–Fock": 265.5, "MP2": 261.3, "CCSD(T)": 261.3, "ZBL": 243.8, "Kr–C": 234.1, "Molière": 317.9}, {"distance_Å": 0.9, "r²SCAN": 163.8, "LDA": 160.9, "PBE0": 164.2, "ωB97M-V": 164.9, "Hartree–Fock": 168.9, "MP2": 166.1, "CCSD(T)": 165.8, "ZBL": 157.7, "Kr–C": 150.4, "Molière": 206.5}, {"distance_Å": 1.0, "r²SCAN": 108.4, "LDA": 106.1, "PBE0": 108.7, "ωB97M-V": 109.2, "Hartree–Fock": 112.3, "MP2": 110.3, "CCSD(T)": 109.8, "ZBL": 104.6, "Kr–C": 98.77, "Molière": 135.9}, {"distance_Å": 1.1, "r²SCAN": 74.81, "LDA": 73.04, "PBE0": 75.11, "ωB97M-V": 75.59, "Hartree–Fock": 78.11, "MP2": 76.44, "CCSD(T)": 75.94, "ZBL": 70.75, "Kr–C": 66.03, "Molière": 90.36}, {"distance_Å": 1.2, "r²SCAN": 53.45, "LDA": 51.98, "PBE0": 53.71, "ωB97M-V": 54.14, "Hartree–Fock": 56.31, "MP2": 54.86, "CCSD(T)": 54.39, "ZBL": 48.74, "Kr–C": 44.75, "Molière": 60.58}, {"distance_Å": 1.3, "r²SCAN": 38.96, "LDA": 37.69, "PBE0": 39.19, "ωB97M-V": 39.57, "Hartree–Fock": 41.53, "MP2": 40.19, "CCSD(T)": 39.77, "ZBL": 34.12, "Kr–C": 30.65, "Molière": 40.9}, {"distance_Å": 1.4, "r²SCAN": 28.62, "LDA": 27.51, "PBE0": 28.82, "ωB97M-V": 29.17, "Hartree–Fock": 30.92, "MP2": 29.71, "CCSD(T)": 29.33, "ZBL": 24.25, "Kr–C": 21.17, "Molière": 27.77}, {"distance_Å": 1.5, "r²SCAN": 21.06, "LDA": 20.11, "PBE0": 21.25, "ωB97M-V": 21.56, "Hartree–Fock": 23.0, "MP2": 22.02, "CCSD(T)": 21.68, "ZBL": 17.46, "Kr–C": 14.73, "Molière": 18.96}, {"distance_Å": 1.6, "r²SCAN": 15.35, "LDA": 14.55, "PBE0": 15.54, "ωB97M-V": 15.86, "Hartree–Fock": 17.12, "MP2": 16.28, "CCSD(T)": 15.97, "ZBL": 12.74, "Kr–C": 10.3, "Molière": 13.0}, {"distance_Å": 1.8, "r²SCAN": 8.17, "LDA": 7.664, "PBE0": 8.389, "ωB97M-V": 8.663, "Hartree–Fock": 9.637, "MP2": 9.087, "CCSD(T)": 8.755, "ZBL": 7.011, "Kr–C": 5.112, "Molière": 6.18}, {"distance_Å": 2.0, "r²SCAN": 4.455, "LDA": 4.172, "PBE0": 4.707, "ωB97M-V": 4.967, "Hartree–Fock": 5.681, "MP2": 5.405, "CCSD(T)": 5.049, "ZBL": 4.012, "Kr–C": 2.572, "Molière": 2.975}, {"distance_Å": 2.2, "r²SCAN": 2.517, "LDA": 2.372, "PBE0": 2.777, "ωB97M-V": 3.045, "Hartree–Fock": 3.564, "MP2": 3.488, "CCSD(T)": 3.125, "ZBL": 2.37, "Kr–C": 1.309, "Molière": 1.446}, {"distance_Å": 2.4, "r²SCAN": 1.444, "LDA": 1.373, "PBE0": 1.694, "ωB97M-V": 1.981, "Hartree–Fock": 2.361, "MP2": 2.418, "CCSD(T)": 2.059, "ZBL": 1.436, "Kr–C": 0.671, "Molière": 0.709}, {"distance_Å": 2.6, "r²SCAN": 0.803, "LDA": 0.771, "PBE0": 1.031, "ωB97M-V": 1.338, "Hartree–Fock": 1.618, "MP2": 1.673, "CCSD(T)": 1.416, "ZBL": 0.888, "Kr–C": 0.347, "Molière": 0.35}, {"distance_Å": 2.8, "r²SCAN": 0.4, "LDA": 0.315, "PBE0": 0.61, "ωB97M-V": 0.732, "Hartree–Fock": 1.129, "MP2": 1.037, "CCSD(T)": 0.852, "ZBL": 0.558, "Kr–C": 0.18, "Molière": 0.174}, {"distance_Å": 3.0, "r²SCAN": 0.154, "LDA": -0.05, "PBE0": 0.222, "ωB97M-V": 0.314, "Hartree–Fock": 0.802, "MP2": 0.605, "CCSD(T)": 0.422, "ZBL": 0.354, "Kr–C": 0.094, "Molière": 0.087}, {"distance_Å": 3.25, "r²SCAN": -0.176, "LDA": -0.322, "PBE0": -0.108, "ωB97M-V": -0.004, "Hartree–Fock": 0.436, "MP2": 0.274, "CCSD(T)": 0.083, "ZBL": 0.204, "Kr–C": 0.042, "Molière": 0.037}, {"distance_Å": 3.5, "r²SCAN": -0.358, "LDA": -0.451, "PBE0": -0.285, "ωB97M-V": -0.16, "Hartree–Fock": 0.168, "MP2": 0.103, "CCSD(T)": -0.1, "ZBL": 0.119, "Kr–C": 0.019, "Molière": 0.016}], "closest_approach": {"about": "The turning point of a head-on collision with that energy in the centre-of-mass frame, by interpolating each method's energies.", "values": [{"energy_eV": 1, "distance_Å": {"r²SCAN": 2.528, "LDA": 2.515, "PBE0": 2.612, "ωB97M-V": 2.705, "Hartree–Fock": 2.873, "MP2": 2.814, "CCSD(T)": 2.743, "ZBL": 2.55, "Kr–C": 2.28, "Molière": 2.303}, "formulas'_errors_in_%_of_r²SCAN's_distance": {"ZBL": 0.9, "Kr–C": -9.8, "Molière": -8.9}, "of_the_methods_but_Hartree–Fock": {"spread_in_%_of_r²SCAN's_distance": 11.8, "against_ZBL": "they disagree on the sign"}}, {"energy_eV": 3, "distance_Å": {"r²SCAN": 2.137, "LDA": 2.115, "PBE0": 2.17, "ωB97M-V": 2.207, "Hartree–Fock": 2.281, "MP2": 2.28, "CCSD(T)": 2.218, "ZBL": 2.109, "Kr–C": 1.955, "Molière": 1.998}, "formulas'_errors_in_%_of_r²SCAN's_distance": {"ZBL": -1.3, "Kr–C": -8.5, "Molière": -6.5}, "of_the_methods_but_Hartree–Fock": {"spread_in_%_of_r²SCAN's_distance": 7.7, "against_ZBL": "all stop the atoms farther apart"}}, {"energy_eV": 10, "distance_Å": {"r²SCAN": 1.735, "LDA": 1.716, "PBE0": 1.742, "ωB97M-V": 1.751, "Hartree–Fock": 1.787, "MP2": 1.766, "CCSD(T)": 1.754, "ZBL": 1.679, "Kr–C": 1.608, "Molière": 1.67}, "formulas'_errors_in_%_of_r²SCAN's_distance": {"ZBL": -3.2, "Kr–C": -7.3, "Molière": -3.7}, "of_the_methods_but_Hartree–Fock": {"spread_in_%_of_r²SCAN's_distance": 2.9, "against_ZBL": "all stop the atoms farther apart"}}, {"energy_eV": 30, "distance_Å": {"r²SCAN": 1.385, "LDA": 1.372, "PBE0": 1.387, "ωB97M-V": 1.391, "Hartree–Fock": 1.41, "MP2": 1.397, "CCSD(T)": 1.393, "ZBL": 1.337, "Kr–C": 1.306, "Molière": 1.38}, "formulas'_errors_in_%_of_r²SCAN's_distance": {"ZBL": -3.4, "Kr–C": -5.7, "Molière": -0.3}, "of_the_methods_but_Hartree–Fock": {"spread_in_%_of_r²SCAN's_distance": 1.8, "against_ZBL": "all stop the atoms farther apart"}}, {"energy_eV": 100, "distance_Å": {"r²SCAN": 1.021, "LDA": 1.015, "PBE0": 1.022, "ωB97M-V": 1.023, "Hartree–Fock": 1.031, "MP2": 1.026, "CCSD(T)": 1.024, "ZBL": 1.011, "Kr–C": 0.997, "Molière": 1.075}, "formulas'_errors_in_%_of_r²SCAN's_distance": {"ZBL": -0.9, "Kr–C": -2.3, "Molière": 5.3}, "of_the_methods_but_Hartree–Fock": {"spread_in_%_of_r²SCAN's_distance": 1.0, "against_ZBL": "all stop the atoms farther apart"}}, {"energy_eV": 300, "distance_Å": {"r²SCAN": 0.769, "LDA": 0.766, "PBE0": 0.769, "ωB97M-V": 0.77, "Hartree–Fock": 0.774, "MP2": 0.771, "CCSD(T)": 0.771, "ZBL": 0.755, "Kr–C": 0.747, "Molière": 0.813}, "formulas'_errors_in_%_of_r²SCAN's_distance": {"ZBL": -1.9, "Kr–C": -2.9, "Molière": 5.8}, "of_the_methods_but_Hartree–Fock": {"spread_in_%_of_r²SCAN's_distance": 0.7, "against_ZBL": "all stop the atoms farther apart"}}, {"energy_eV": 1000, "distance_Å": {"r²SCAN": 0.525, "LDA": 0.524, "PBE0": 0.525, "ωB97M-V": 0.526, "Hartree–Fock": 0.528, "MP2": 0.527, "CCSD(T)": 0.527, "ZBL": 0.52, "Kr–C": 0.516, "Molière": 0.554}, "formulas'_errors_in_%_of_r²SCAN's_distance": {"ZBL": -1.1, "Kr–C": -1.8, "Molière": 5.4}, "of_the_methods_but_Hartree–Fock": {"spread_in_%_of_r²SCAN's_distance": 0.5, "against_ZBL": "all stop the atoms farther apart"}}, {"energy_eV": 3000, "distance_Å": {"r²SCAN": 0.3517, "LDA": 0.3511, "PBE0": 0.3516, "ωB97M-V": 0.3518, "Hartree–Fock": 0.3524, "MP2": 0.3521, "CCSD(T)": 0.3521, "ZBL": 0.3496, "Kr–C": 0.3471, "Molière": 0.3572}, "formulas'_errors_in_%_of_r²SCAN's_distance": {"ZBL": -0.6, "Kr–C": -1.3, "Molière": 1.6}, "of_the_methods_but_Hartree–Fock": {"spread_in_%_of_r²SCAN's_distance": 0.3, "against_ZBL": "all stop the atoms farther apart"}}]}, "momentum_transfer_cross_section": {"about": "The classical scattering integral of 1 − cos θ over the impact area, at that energy in the centre-of-mass frame, by our own quadrature. A calculated curve counts only where it's positive, so the pair's attraction is left out. The nuclear stopping is the energy that the moving atom loses to one at rest, integrated over the impact area, and so is that area times half its loss in a head-on collision. It's for the elements' mean masses, and leaves out electronic stopping.", "values": [{"energy_eV": 100, "area_Å²": {"r²SCAN": 3.98, "LDA": 3.92, "PBE0": 3.98, "ωB97M-V": 3.99, "Hartree–Fock": 4.07, "MP2": 4.01, "CCSD(T)": 4.0, "ZBL": 3.82, "Kr–C": 3.7, "Molière": 4.25}, "formulas'_errors_in_%_of_r²SCAN's_area": {"ZBL": -4.0, "Kr–C": -6.9, "Molière": 6.8}, "nuclear_stopping": {"Na on Ba": {"energy_in_the_laboratory_eV": 117, "eV_Å²": {"r²SCAN": 114.0, "ZBL": 110.0}}, "Ba on Na": {"energy_in_the_laboratory_eV": 697, "eV_Å²": {"r²SCAN": 681.0, "ZBL": 654.0}}}}, {"energy_eV": 300, "area_Å²": {"r²SCAN": 2.25, "LDA": 2.23, "PBE0": 2.25, "ωB97M-V": 2.26, "Hartree–Fock": 2.28, "MP2": 2.26, "CCSD(T)": 2.26, "ZBL": 2.2, "Kr–C": 2.15, "Molière": 2.54}, "formulas'_errors_in_%_of_r²SCAN's_area": {"ZBL": -2.4, "Kr–C": -4.5, "Molière": 12.8}, "nuclear_stopping": {"Na on Ba": {"energy_in_the_laboratory_eV": 350, "eV_Å²": {"r²SCAN": 194.0, "ZBL": 189.0}}, "Ba on Na": {"energy_in_the_laboratory_eV": 2092, "eV_Å²": {"r²SCAN": 1160.0, "ZBL": 1130.0}}}}, {"energy_eV": 1000, "area_Å²": {"r²SCAN": 1.13, "LDA": 1.12, "PBE0": 1.13, "ωB97M-V": 1.13, "Hartree–Fock": 1.14, "MP2": 1.14, "CCSD(T)": 1.14, "ZBL": 1.09, "Kr–C": 1.07, "Molière": 1.26}, "formulas'_errors_in_%_of_r²SCAN's_area": {"ZBL": -3.6, "Kr–C": -5.1, "Molière": 11.6}, "nuclear_stopping": {"Na on Ba": {"energy_in_the_laboratory_eV": 1167, "eV_Å²": {"r²SCAN": 324.0, "ZBL": 313.0}}, "Ba on Na": {"energy_in_the_laboratory_eV": 6973, "eV_Å²": {"r²SCAN": 1940.0, "ZBL": 1870.0}}}}, {"energy_eV": 3000, "area_Å²": {"r²SCAN": 0.528, "LDA": 0.526, "PBE0": 0.528, "ωB97M-V": 0.529, "Hartree–Fock": 0.531, "MP2": 0.53, "CCSD(T)": 0.53, "ZBL": 0.519, "Kr–C": 0.513, "Molière": 0.569}, "formulas'_errors_in_%_of_r²SCAN's_area": {"ZBL": -1.7, "Kr–C": -2.9, "Molière": 7.7}, "nuclear_stopping": {"Na on Ba": {"energy_in_the_laboratory_eV": 3502, "eV_Å²": {"r²SCAN": 455.0, "ZBL": 447.0}}, "Ba on Na": {"energy_in_the_laboratory_eV": 20920, "eV_Å²": {"r²SCAN": 2720.0, "ZBL": 2670.0}}}}]}, "electronic_states": {"about": "In r²SCAN. The screening is the energy as a share of the bare nuclei's repulsion. The spin is the excess of electrons with one spin over those with the other, or 2S. Where S² is well over S(S + 1), the determinant mixes several spin states, and its spin needn't be the true ground state's. Other methods' spins are given where their lowest configuration's differs. A dipole is positive if the second atom's end is. The next configuration's energy is over the lowest's, and is given only where one that was run lies within 1 eV. It has to differ in its numbers of σ, π, δ or φ electrons, or of doubly filled orbitals.", "values": [{"distance_Å": 0.2, "screening": 0.241, "electrons": "27 σ, 28 π, 12 δ", "spin": 1, "S²": 0.75, "highest_filled_level_eV": -2.48, "dipole_D": -0.97, "next_configuration_eV": 0.2, "starts_tried": 10}, {"distance_Å": 0.25, "screening": 0.186, "electrons": "27 σ, 28 π, 12 δ", "spin": 1, "S²": 0.75, "highest_filled_level_eV": -2.21, "dipole_D": -1.94, "next_configuration_eV": 0.32, "starts_tried": 8}, {"distance_Å": 0.3, "screening": 0.148, "electrons": "27 σ, 28 π, 12 δ", "spin": 1, "S²": 0.75, "highest_filled_level_eV": -2.21, "dipole_D": -0.98, "next_configuration_eV": 0.29, "starts_tried": 8}, {"distance_Å": 0.35, "screening": 0.12, "electrons": "27 σ, 28 π, 12 δ", "spin": 1, "S²": 0.75, "highest_filled_level_eV": -2.2, "dipole_D": -1.16, "next_configuration_eV": 0.06, "starts_tried": 16}, {"distance_Å": 0.4, "screening": 0.0967, "electrons": "26 σ, 29 π, 12 δ", "spin": 1, "S²": 0.77, "highest_filled_level_eV": -1.87, "dipole_D": -1.94, "spin_in_other_methods": {"Hartree–Fock": 3}, "next_configuration_eV": 0.12, "starts_tried": 19}, {"distance_Å": 0.45, "screening": 0.0786, "electrons": "27 σ, 29 π, 11 δ", "spin": 3, "S²": 3.76, "highest_filled_level_eV": -2.91, "dipole_D": -1.05, "next_configuration_eV": 0.21, "starts_tried": 24}, {"distance_Å": 0.5, "screening": 0.0649, "electrons": "27 σ, 30 π, 10 δ", "spin": 5, "S²": 8.77, "highest_filled_level_eV": -3.31, "dipole_D": -1.64, "spin_in_other_methods": {"LDA": 3, "PBE0": 3, "ωB97M-V": 3}, "next_configuration_eV": 0.15, "starts_tried": 24}, {"distance_Å": 0.6, "screening": 0.0462, "electrons": "30 σ, 28 π, 9 δ", "spin": 1, "S²": 0.75, "highest_filled_level_eV": -3.61, "dipole_D": 3.8, "next_configuration_eV": 0.38, "starts_tried": 20}, {"distance_Å": 0.7, "screening": 0.0331, "electrons": "30 σ, 28 π, 9 δ", "spin": 1, "S²": 0.76, "highest_filled_level_eV": -2.73, "dipole_D": 5.55, "next_configuration_eV": 0.06, "starts_tried": 20}, {"distance_Å": 0.8, "screening": 0.0233, "electrons": "30 σ, 28 π, 9 δ", "spin": 1, "S²": 0.77, "highest_filled_level_eV": -3.16, "dipole_D": 5.6, "spin_in_other_methods": {"Hartree–Fock": 3}, "next_configuration_eV": 0.01, "starts_tried": 18}, {"distance_Å": 0.9, "screening": 0.0166, "electrons": "29 σ, 29 π, 9 δ", "spin": 3, "S²": 3.75, "highest_filled_level_eV": -2.53, "dipole_D": 4.44, "spin_in_other_methods": {"LDA": 1, "PBE0": 1, "ωB97M-V": 1, "MP2": 1, "CCSD(T)": 1}, "next_configuration_eV": 0.07, "starts_tried": 21}, {"distance_Å": 1.0, "screening": 0.0122, "electrons": "30 σ, 28 π, 9 δ", "spin": 1, "S²": 0.88, "highest_filled_level_eV": -3.37, "dipole_D": 4.3, "spin_in_other_methods": {"Hartree–Fock": 3}, "next_configuration_eV": 0.04, "starts_tried": 23}, {"distance_Å": 1.1, "screening": 0.00928, "electrons": "30 σ, 28 π, 9 δ", "spin": 1, "S²": 0.89, "highest_filled_level_eV": -3.43, "dipole_D": 3.7, "next_configuration_eV": 0.24, "starts_tried": 20}, {"distance_Å": 1.2, "screening": 0.00723, "electrons": "30 σ, 28 π, 9 δ", "spin": 1, "S²": 0.88, "highest_filled_level_eV": -3.22, "dipole_D": 3.44, "next_configuration_eV": 0.38, "starts_tried": 21}, {"distance_Å": 1.3, "screening": 0.00571, "electrons": "30 σ, 28 π, 9 δ", "spin": 1, "S²": 0.87, "highest_filled_level_eV": -2.97, "dipole_D": 3.34, "next_configuration_eV": 0.32, "starts_tried": 19}, {"distance_Å": 1.4, "screening": 0.00452, "electrons": "30 σ, 28 π, 9 δ", "spin": 1, "S²": 0.87, "highest_filled_level_eV": -2.76, "dipole_D": 3.32, "next_configuration_eV": 0.18, "starts_tried": 18}, {"distance_Å": 1.5, "screening": 0.00356, "electrons": "30 σ, 28 π, 9 δ", "spin": 1, "S²": 0.88, "highest_filled_level_eV": -2.62, "dipole_D": 3.32, "next_configuration_eV": 0.0, "starts_tried": 18}, {"distance_Å": 1.6, "screening": 0.00277, "electrons": "30 σ, 29 π, 8 δ", "spin": 1, "S²": 1.04, "highest_filled_level_eV": -2.66, "dipole_D": 2.75, "next_configuration_eV": 0.17, "starts_tried": 19}, {"distance_Å": 1.8, "screening": 0.00166, "electrons": "30 σ, 29 π, 8 δ", "spin": 1, "S²": 1.02, "highest_filled_level_eV": -2.78, "dipole_D": 2.44, "next_configuration_eV": 0.27, "starts_tried": 17}, {"distance_Å": 2.0, "screening": 0.001, "electrons": "30 σ, 29 π, 8 δ", "spin": 1, "S²": 1.02, "highest_filled_level_eV": -2.85, "dipole_D": 2.16, "next_configuration_eV": 0.16, "starts_tried": 18}, {"distance_Å": 2.2, "screening": 0.000624, "electrons": "30 σ, 29 π, 8 δ", "spin": 1, "S²": 1.03, "highest_filled_level_eV": -2.85, "dipole_D": 1.85, "next_configuration_eV": 0.14, "starts_tried": 18}, {"distance_Å": 2.4, "screening": 0.000391, "electrons": "30 σ, 29 π, 8 δ", "spin": 1, "S²": 1.02, "highest_filled_level_eV": -2.75, "dipole_D": 1.56, "next_configuration_eV": 0.19, "starts_tried": 18}, {"distance_Å": 2.6, "screening": 0.000235, "electrons": "30 σ, 29 π, 8 δ", "spin": 1, "S²": 1.0, "highest_filled_level_eV": -2.6, "dipole_D": 1.34, "next_configuration_eV": 0.28, "starts_tried": 18}, {"distance_Å": 2.8, "screening": 0.000126, "electrons": "30 σ, 29 π, 8 δ", "spin": 1, "S²": 0.97, "highest_filled_level_eV": -2.44, "dipole_D": 1.2, "next_configuration_eV": 0.17, "starts_tried": 18}, {"distance_Å": 3.0, "screening": 5.22e-05, "electrons": "30 σ, 29 π, 8 δ", "spin": 1, "S²": 0.96, "highest_filled_level_eV": -2.29, "dipole_D": 1.11, "next_configuration_eV": 0.0, "starts_tried": 18}, {"distance_Å": 3.25, "screening": -6.46e-05, "electrons": "31 σ, 28 π, 8 δ", "spin": 1, "S²": 0.78, "highest_filled_level_eV": -2.61, "dipole_D": 0.86, "next_configuration_eV": 0.18, "starts_tried": 18}, {"distance_Å": 3.5, "screening": -0.000141, "electrons": "31 σ, 28 π, 8 δ", "spin": 1, "S²": 0.8, "highest_filled_level_eV": -2.65, "dipole_D": 0.82, "next_configuration_eV": 0.28, "starts_tried": 18}]}, "convergence_with_the_basis": [{"distance_Å": 0.35, "r²SCAN_eV": {"double_zeta": 3079.4, "triple_zeta": 3035.5, "quadruple_zeta": 3024.6}, "triple_over_quadruple_in_%": 0.4}, {"distance_Å": 0.8, "r²SCAN_eV": {"double_zeta": 262.1, "triple_zeta": 258.6, "quadruple_zeta": 258.2}, "triple_over_quadruple_in_%": 0.2}, {"distance_Å": 1.4, "r²SCAN_eV": {"double_zeta": 29.05, "triple_zeta": 28.62, "quadruple_zeta": 28.5}, "triple_over_quadruple_in_%": 0.4}, {"distance_Å": 2.2, "r²SCAN_eV": {"double_zeta": 2.591, "triple_zeta": 2.517, "quadruple_zeta": 2.49}, "triple_over_quadruple_in_%": 1.1}], "against_VASP": {"about": "How close VASP's PAW files can come. These are other runs than those above: r²SCAN without spin and with Fermi smearing of 0.3 eV, for the pair and its atoms, so that both codes treat spin and occupations alike. The values are free energies. VASP had its PBE-made files, a cubic box of 11 Å and the stated cutoff. Its error is against PySCF with all electrons, and includes those of its frozen cores, its overlapping spheres, its cutoff and its box, and that of PySCF's basis. The box's reached 3.5% in tests with Cs, at 3 eV. VASP's error is given as a percentage only where the all-electron repulsion is over 3 eV. A null is a run that didn't converge or finish, as VASP's may not where its spheres overlap far.", "values": [{"distance_Å": 0.8, "all_electrons_eV": 258.4, "VASP_eV": {"Na and Ba_sv at 400 eV": 81.27, "Na_pv and Ba_sv at 400 eV": 293.1, "Na_sv_GW and Ba_sv_GW at 900 eV": 298.6}, "error_in_%": {"Na and Ba_sv at 400 eV": -68.6, "Na_pv and Ba_sv at 400 eV": 13.4, "Na_sv_GW and Ba_sv_GW at 900 eV": 15.6}}, {"distance_Å": 0.9, "all_electrons_eV": 163.8, "VASP_eV": {"Na and Ba_sv at 400 eV": 66.3, "Na_pv and Ba_sv at 400 eV": 205.6, "Na_sv_GW and Ba_sv_GW at 900 eV": 195.6}, "error_in_%": {"Na and Ba_sv at 400 eV": -59.5, "Na_pv and Ba_sv at 400 eV": 25.5, "Na_sv_GW and Ba_sv_GW at 900 eV": 19.4}}, {"distance_Å": 1.0, "all_electrons_eV": 108.3, "VASP_eV": {"Na and Ba_sv at 400 eV": 59.08, "Na_pv and Ba_sv at 400 eV": 148.5, "Na_sv_GW and Ba_sv_GW at 900 eV": 129.1}, "error_in_%": {"Na and Ba_sv at 400 eV": -45.4, "Na_pv and Ba_sv at 400 eV": 37.1, "Na_sv_GW and Ba_sv_GW at 900 eV": 19.2}}, {"distance_Å": 1.1, "all_electrons_eV": 74.79, "VASP_eV": {"Na and Ba_sv at 400 eV": 55.0, "Na_pv and Ba_sv at 400 eV": 107.4, "Na_sv_GW and Ba_sv_GW at 900 eV": 86.63}, "error_in_%": {"Na and Ba_sv at 400 eV": -26.5, "Na_pv and Ba_sv at 400 eV": 43.6, "Na_sv_GW and Ba_sv_GW at 900 eV": 15.8}}, {"distance_Å": 1.2, "all_electrons_eV": 53.47, "VASP_eV": {"Na and Ba_sv at 400 eV": 48.69, "Na_pv and Ba_sv at 400 eV": 75.46, "Na_sv_GW and Ba_sv_GW at 900 eV": 59.46}, "error_in_%": {"Na and Ba_sv at 400 eV": -8.9, "Na_pv and Ba_sv at 400 eV": 41.1, "Na_sv_GW and Ba_sv_GW at 900 eV": 11.2}}, {"distance_Å": 1.3, "all_electrons_eV": 38.97, "VASP_eV": {"Na and Ba_sv at 400 eV": 39.28, "Na_pv and Ba_sv at 400 eV": 51.94, "Na_sv_GW and Ba_sv_GW at 900 eV": 41.71}, "error_in_%": {"Na and Ba_sv at 400 eV": 0.8, "Na_pv and Ba_sv at 400 eV": 33.3, "Na_sv_GW and Ba_sv_GW at 900 eV": 7.0}}, {"distance_Å": 1.4, "all_electrons_eV": 28.58, "VASP_eV": {"Na and Ba_sv at 400 eV": 30.0, "Na_pv and Ba_sv at 400 eV": 35.43, "Na_sv_GW and Ba_sv_GW at 900 eV": 29.78}, "error_in_%": {"Na and Ba_sv at 400 eV": 5.0, "Na_pv and Ba_sv at 400 eV": 24.0, "Na_sv_GW and Ba_sv_GW at 900 eV": 4.2}}, {"distance_Å": 1.5, "all_electrons_eV": 20.93, "VASP_eV": {"Na and Ba_sv at 400 eV": 22.26, "Na_pv and Ba_sv at 400 eV": 24.23, "Na_sv_GW and Ba_sv_GW at 900 eV": 21.5}, "error_in_%": {"Na and Ba_sv at 400 eV": 6.4, "Na_pv and Ba_sv at 400 eV": 15.8, "Na_sv_GW and Ba_sv_GW at 900 eV": 2.7}}, {"distance_Å": 1.6, "all_electrons_eV": 15.28, "VASP_eV": {"Na and Ba_sv at 400 eV": 16.26, "Na_pv and Ba_sv at 400 eV": 16.78, "Na_sv_GW and Ba_sv_GW at 900 eV": 15.62}, "error_in_%": {"Na and Ba_sv at 400 eV": 6.4, "Na_pv and Ba_sv at 400 eV": 9.8, "Na_sv_GW and Ba_sv_GW at 900 eV": 2.2}}, {"distance_Å": 1.8, "all_electrons_eV": 8.152, "VASP_eV": {"Na and Ba_sv at 400 eV": 8.541, "Na_pv and Ba_sv at 400 eV": 8.519, "Na_sv_GW and Ba_sv_GW at 900 eV": 8.377}, "error_in_%": {"Na and Ba_sv at 400 eV": 4.8, "Na_pv and Ba_sv at 400 eV": 4.5, "Na_sv_GW and Ba_sv_GW at 900 eV": 2.8}}, {"distance_Å": 2.0, "all_electrons_eV": 4.448, "VASP_eV": {"Na and Ba_sv at 400 eV": 4.555, "Na_pv and Ba_sv at 400 eV": 4.596, "Na_sv_GW and Ba_sv_GW at 900 eV": 4.595}, "error_in_%": {"Na and Ba_sv at 400 eV": 2.4, "Na_pv and Ba_sv at 400 eV": 3.3, "Na_sv_GW and Ba_sv_GW at 900 eV": 3.3}}]}, "notes_on_the_results": {"doubts": ["At 2, 2.2, 2.4, 2.6 Å a coupled-cluster amplitude is over 0.25, so one determinant describes the pair poorly, and MP2 and CCSD(T) are less sure there."]}, "run_times": ["a free atom's levels in PySCF, in r²SCAN and then Hartree–Fock, to choose its frozen core, 2 runs (1 atoms): 3 to 6 s each on 16 vCPUs (AMD EPYC).", "all-electron runs of a free atom in PySCF: a search of its configurations in r²SCAN, and then LDA, PBE0, ωB97M-V, Hartree–Fock, MP2 and CCSD(T), 2 runs (1 atoms): 14 to 74 s each on 16 vCPUs (AMD EPYC, Intel Xeon).", "all-electron runs of the pair at each distance in PySCF: a search of its configurations in r²SCAN, and then LDA, PBE0, ωB97M-V, Hartree–Fock, MP2 and CCSD(T) (2 atoms): 5,729 s on 32 vCPUs (AMD EPYC).", "a search of the pair's configurations, in all-electron Hartree–Fock in PySCF (2 atoms): 1,854 s on 16 vCPUs (AMD EPYC).", "all-electron r²SCAN single points without spin in PySCF, of the pair and its atoms (2 atoms): 107 s on 16 vCPUs (AMD EPYC)."]}